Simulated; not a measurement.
{"formula": "BaAgInGe2", "space_group": "I-4m2", "property": "relaxed structure and formation energy", "method": {"name": "r²SCAN", "program": "dft", "known_error": "On alloys and other crystals with few anions or none in our tests, it missed measured formation enthalpies by 0.05 eV per atom and volumes by 1.5% on average. Its competing phases and elements may have used any of our builds. Put on one zero, their energies agreed within 0.13 meV per atom in nine of ten, but about one magnetic run in fifty ended in another state."}, "notes": ["A learned potential took the relaxation's first steps, and DFT finished it. No distortion of lower symmetry was looked for, except any that an order of spins or orbitals brings, so the crystal may be unstable against one.", "The hull is built from a list of measured and predicted phases of these elements, in the same method. Most of those were relaxed by a learned potential and then loosely by DFT, which in a few left the potential's cell as it was.", "In our tests the cohesive energies of 22 transition metals missed by 0.4 eV per atom on average, and a compound carries its elements' errors in proportion.", "The states at the Fermi level are averaged over about 0.1 eV.", "The formation energy is relative to bcc Ba, fcc Ag, tetragonal In and diamond Ge.", "Our list of phases has no other structure of this formula, so none was compared."], "structure": {"cell": {"a": 4.714, "c": 11.072}, "sites": [["Ba", "2a", 0, 0, 0], ["Ag", "2c", 0, 0.5, 0.25], ["In", "2d", 0, 0.5, 0.75], ["Ge", "4e", 0, 0, 0.3858]], "relaxed_in": "r²SCAN", "before_relaxation": {"source": "a calculated one from the Alexandria database", "space_group": "I-4m2", "cell": {"a": 4.681, "c": 11.556}, "sites": [["Ba", "2a", 0, 0, 0], ["Ag", "2c", 0, 0.5, 0.25], ["In", "2d", 0, 0.5, 0.75], ["Ge", "4e", 0, 0, 0.3879]]}}, "values": {"formation_energy_eV_per_atom": -0.39, "energy_above_hull_meV_per_atom": 36, "cohesive_energy_eV_per_atom": 3.4, "band_gap_eV": 0.0, "states_at_fermi_level_per_eV_per_atom": 0.2, "unenhanced_sommerfeld_coefficient_mJ_per_K2_per_mol_of_atoms": 0.48, "density_g_per_cm3": 6.82, "volume_Å3_per_atom": 24.61, "magnetic_order": "none", "dimensions_of_bonding": 3, "is_polar": false, "nearest_neighbours_Å": {"Ge–Ge": 2.53, "Ag–Ge": 2.8, "In–Ge": 2.8, "Ba–Ge": 3.57}, "neighbours": {"Ba": "8 Ge at 3.57 Å, 4 Ag at 3.64 Å and 4 In at 3.64 Å [2 more Ge at 4.27 Å]", "Ag": "4 Ge at 2.80 Å, 4 In at 3.33 Å and 4 Ba at 3.64 Å", "In": "4 Ge at 2.80 Å, 4 Ag at 3.33 Å and 4 Ba at 3.64 Å", "Ge": "1 Ge at 2.53 Å, 2 Ag at 2.80 Å, 2 In at 2.80 Å and 4 Ba at 3.57 Å [1 more Ba at 4.27 Å]"}, "lowest_mixture_of_other_formulas": [{"formula": "BaAgIn2Ge", "space_group": "I4mm", "share_of_atoms": 0.5, "formation_energy_eV_per_atom": -0.465, "structure_is_by_analogy": true}, {"formula": "Ba4Ag3Ge20", "space_group": "Pm-3n", "share_of_atoms": 0.225, "formation_energy_eV_per_atom": -0.297, "structure_is_from": "the Materials Project"}, {"formula": "BaGe2", "space_group": "Pnma", "share_of_atoms": 0.2, "formation_energy_eV_per_atom": -0.631, "structure_is_from": "the Materials Project"}, {"formula": "Ag", "share_of_atoms": 0.075}], "energy_above_that_mixture_meV_per_atom": 36}, "notes_on_the_results": {"notes": ["No moments survive from a start with parallel spins.", "Its electrons could fill whole bands, but these overlap the next by at least 0.96 eV."]}, "run_times": {"relaxation_and_ground_state": ["The learned potential PET-MAD, first guess at the structure, which DFT may not use (5 atoms): 10 s on 4 vCPUs (AMD EPYC).", "r²SCAN single point, 4 runs (5 atoms): from 9 s (75 k-points, spin-polarised) to 18 s (864 k-points) on 4 vCPUs (AMD EPYC), summing to 47 s.", "r²SCAN relaxation (5 atoms, 400 k-points, 6 steps): 15 s on 4 vCPUs (AMD EPYC).", "r²SCAN single point with band energies (5 atoms, 400 k-points, bands at 153 k-points): 24 s on 4 vCPUs (AMD EPYC).", "Together these used 6.4 vCPU-minutes."]}}